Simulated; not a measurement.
{"formula": "CuAlSnSe4", "space_group": "I-4", "property": "point defect", "of": {"defect": "Sn on Cu's site"}, "method": {"name": "HSE06 supercell at one k-point, with the atoms held where r²SCAN+rVV10 left them after a search in PBEsol, and corrected for its size", "program": "VASP 6.6.1, with our DFT code for the band gap and the permittivities, and pydefect 0.10.1 for the correction"}, "notes": ["Charges from +3 to +1 were calculated, in a supercell of 56 atoms whose images lie 11.1 Å apart. There, at one mean-value k-point, away from Γ, VASP relaxed eleven defect structures with PBEsol, and then, with r²SCAN+rVV10, the best at each charge that the defect held. A relaxation stops, often at its first step in the second functional, once it is predicted to gain under 4 meV more in the first or 8 meV in the second, and that gain is counted. One that runs out of steps may have up to 50 meV left. The size correction (after Kumagai and Oba) uses a static permittivity of 10.0 to 11.6 by axis.", "Only the nearest neighbours are listed, so longer bonds may be left out.", "The remaining notes are on the crystal's structure and ground state.", "r²SCAN+rVV10 puts Cu's and Ag's filled d levels too high, so such a compound's gap is typically 0.6 to 1.1 eV too narrow, and can close."], "caution": "Some of these results are doubtful; see the notes after them.", "values": {"host_band_gap_eV": 1.59, "stable_charges": [3, 2, 1, 0], "further_charges_may_be_stable": true, "transition_levels": [{"charges": "+3/+2", "above_valence_band_eV": 0.24, "below_conduction_band_eV": 1.34}, {"charges": "+2/+1", "above_valence_band_eV": 0.36, "below_conduction_band_eV": 1.22}, {"charges": "+1/0", "above_valence_band_eV": 1.56, "below_conduction_band_eV": 0.02, "kind": "shallow donor"}]}, "structure": {"cell": {"a": 5.561, "c": 11.12}, "sites": [["Cu", "2a", 0, 0, 0], ["Al", "2b", 0, 0, 0.5], ["Sn", "2c", 0, 0.5, 0.25], ["Se", "8g", 0.2257, 0.2719, 0.6244]], "relaxed_in": "r²SCAN+rVV10", "starting_structure": "a calculated one from the Materials Project"}, "ground_state": {"method": "r²SCAN+rVV10", "program": "our DFT code", "energy_above_hull_meV_per_atom": 11, "magnetic_order": "none"}, "notes_on_the_results": {"notes": ["VASP then ran HSE06 on three of the defect's structures and on the perfect cell, with the atoms held. Those are the states that were stable in r²SCAN or might become so, and the hybrid hasn't tested any other charge. The valence-band top is the perfect cell's highest level, moved by r²SCAN's step from its k-point to the true top, and the gap of 1.6 eV is HSE06's by our DFT code. These values leave out spin–orbit coupling, which narrows the ground state's gap by 0.04 eV.", "As the Fermi level rises through the gap, the defect's charge goes from +3 to +2, then +1, then 0. (+3/+2) lies 0.24 eV above the valence-band top and 1.34 eV below the conduction-band bottom. (+2/+1) lies 0.36 eV above the valence-band top and 1.22 eV below the conduction-band bottom. (+1/0) is shallow: no supercell had that charge, and a hydrogen-like model with a calculated band mass of 0.2 free-electron masses binds it by roughly 0.024 eV. No negative state was found to be stable in the gap.", "Counting from the valence-band top, the study from r²SCAN+rVV10's energies, in the same gap, has (+3/+2) at 0.21 eV; (+2/+1) at 0.41 eV; (+1/0) shallow, about 0.024 eV from the conduction-band bottom by a hydrogen-like model.", "At a charge of +3, it has 4 Se at 2.57 Å, where Cu had 4 Se at 2.42 Å. At a charge of +2, with one unpaired electron and 87% of the atoms' spin on one Sn and four Se, it has 4 Se at 2.71 Å, where Cu had 4 Se at 2.42 Å. At a charge of +1, it has 4 Se at 2.78 to 2.83 Å, where Cu had 4 Se at 2.42 Å, and lies 0.6 Å off the site.", "No run was made at a charge of 0, so a deeper state there isn't ruled out. No run was made at a negative charge, since the search stops where PBEsol shows no level of the defect's own for more electrons, so such a state isn't ruled out. That near the valence-band top, and at so high a charge, (+3/+2) may not lie in the gap at all, given the error of the correction for the cell's size.", "A shallow level's depth isn't the hybrid's own, since the model takes its mass and permittivity from the study in r²SCAN. The charge +2 is stable by only 0.06 eV, which is within this method's error, so it may not be stable at all."], "on_the_method": {"known_error": "This sort of defect wasn't checked systematically, but donors' levels deeper than 0.1 eV were 0.3 eV from measured ones on average, and anion vacancies' 0.5 eV."}}, "run_times": {"this_property": ["Our DFT code, r²SCAN single point, 2 runs (7 atoms): 9 s (4×4×4 k-mesh) and 14 s (245 k-points) on 4 vCPUs (AMD EPYC).", "Our DFT code, r²SCAN single point with band energies, 2 runs (7 atoms, 128 k-points): 9 s (bands at 3 k-points) and 23 s (bands at 126 k-points) on 4 vCPUs (AMD EPYC).", "Our DFT code, HSE06 single point with band energies (7 atoms, 5×5×5 k-mesh, bands at 2 k-points): 74 s on 16 vCPUs (Intel Xeon).", "Our DFT code, r²SCAN single point with band energies (7 atoms, 128 k-points, bands at 4 k-points): 13 s on 4 vCPUs (Intel Xeon).", "Our DFT code, r²SCAN DFPT Γ-point phonons, permittivity and Born charges with their ground state (7 atoms, 128 k-points, 432-point k-mesh for the density and further k-points of its own for the field's response): 2.2 min on 16 vCPUs (Intel Xeon).", "pydefect, finite-size charge corrections, 17 runs: 2 to 3 s each on 4 vCPUs (AMD EPYC), summing to 36 s.", "Its runs, timed or not, include those on the perfect crystal, and the semilocal search for the defect's structures."]}}